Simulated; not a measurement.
{"formula": "TaNb2W", "space_group": "Fm-3m", "property": "relaxed structure and formation energy", "method": {"name": "r²SCAN", "program": "dft", "known_error": "On alloys and other crystals with few anions or none in our tests, it missed measured formation enthalpies by 0.05 eV per atom and volumes by 1.5% on average. Its competing phases and elements may have used any of our builds. Put on one zero, their energies agreed within 0.13 meV per atom in nine of ten, but about one magnetic run in fifty ended in another state."}, "notes": ["A learned potential took the relaxation's first steps, and DFT finished it. No distortion of lower symmetry was looked for, except any that an order of spins or orbitals brings, so the crystal may be unstable against one.", "The values with spin–orbit coupling rest on a further run, with no atom moved. All the others leave it out.", "The hull is built from a list of measured and predicted phases of these elements, in the same method. Most of those were relaxed by a learned potential and then loosely by DFT, which in a few left the potential's cell as it was.", "In our tests the cohesive energies of 22 transition metals missed by 0.4 eV per atom on average, and a compound carries its elements' errors in proportion.", "The states at the Fermi level are averaged over about 0.1 eV.", "The formation energy is relative to bcc Ta, bcc Nb and bcc W."], "caution": "Some of these results are doubtful; see the notes after them.", "structure": {"cell": {"a": 6.525}, "sites": [["Ta", "4a", 0, 0, 0], ["Nb", "8c", 0.25, 0.25, 0.25], ["W", "4b", 0.5, 0.5, 0.5]], "relaxed_in": "r²SCAN", "before_relaxation": {"source": "a calculated one from the Alexandria database", "space_group": "Fm-3m", "cell": {"a": 6.554}, "sites": [["Ta", "4a", 0, 0, 0], ["Nb", "8c", 0.25, 0.25, 0.25], ["W", "4b", 0.5, 0.5, 0.5]]}}, "values": {"formation_energy_eV_per_atom": -0.008, "energy_above_hull_meV_per_atom": 45, "cohesive_energy_eV_per_atom": 7.21, "band_gap_eV": 0.0, "states_at_fermi_level_per_eV_per_atom": 1.01, "unenhanced_sommerfeld_coefficient_mJ_per_K2_per_mol_of_atoms": 2.38, "density_g_per_cm3": 13.16, "volume_Å3_per_atom": 17.37, "magnetic_order": "none", "formation_energy_with_spin_orbit_eV_per_atom": -0.002, "band_gap_with_spin_orbit_eV": 0.0, "states_at_fermi_level_with_spin_orbit_per_eV_per_atom": 1.04, "dimensions_of_bonding": 3, "is_polar": false, "nearest_neighbours_Å": {"Nb–W": 2.83, "Ta–Nb": 2.83}, "neighbours": {"Ta": "8 Nb at 2.83 Å and 6 W at 3.26 Å", "Nb": "4 Ta at 2.83 Å, 4 W at 2.83 Å and 6 Nb at 3.26 Å", "W": "8 Nb at 2.83 Å and 6 Ta at 3.26 Å"}, "lowest_mixture_of_other_formulas": [{"formula": "TaW", "space_group": "Imma", "share_of_atoms": 0.5, "formation_energy_eV_per_atom": -0.107, "structure_is_from": "OQMD"}, {"formula": "Nb", "share_of_atoms": 0.5}], "energy_above_that_mixture_meV_per_atom": 45}, "notes_on_the_results": {"notes": ["Another structure of this formula, one from OQMD in space group F-43m, lies 25 meV per atom below the crystal. That structure has a formation energy of −0.034 eV per atom and 17.4 Å³ per atom, and is listed with 4 atoms in its primitive cell. On its own mesh of k-points, that structure's gap is zero in r²SCAN.", "No lower state came from starting with parallel or opposed spins."]}, "run_times": {"relaxation_and_ground_state": ["The learned potential PET-MAD, first guess at the structure, which DFT may not use (4 atoms): 8 s on 4 vCPUs (AMD EPYC).", "r²SCAN single point, 12 runs: from 5 s (4 atoms, 8×8×8 k-mesh, light settings) to 15 s (8 atoms, 256 k-points, spin-polarised, light settings) on 4 vCPUs (Intel Xeon), summing to 94 s.", "r²SCAN relaxation, 2 runs (4 atoms): 6 s (8×8×8 k-mesh, 5 steps) and 15 s (15×15×15 k-mesh, 4 steps) on 4 vCPUs (Intel Xeon).", "r²SCAN single point with band energies (4 atoms, 9×9×9 k-mesh, bands at 108 k-points): 8 s on 4 vCPUs (Intel Xeon).", "r²SCAN single point with density of states (4 atoms, 2,000 k-points): 9 s on 4 vCPUs (Intel Xeon).", "r²SCAN+SOC single point with density of states (4 atoms, 2,000 k-points): 8 s on 16 vCPUs (Intel Xeon).", "Together these used 11 vCPU-minutes."]}}